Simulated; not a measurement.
{"title": "Selective deposition: the packing of a layer of BuSH [butanethiol] on Mo(110), with half a layer of O in threefold hollows (2×1)", "series": [{"series": "Selective deposition: a layer of BuSH [butanethiol] on each surface", "what_changes": "the surface"}, {"series": "Selective deposition: a layer of each inhibitor on Mo(110), with half a layer of O in threefold hollows (2×1)", "what_changes": "the inhibitor"}], "layer": "a layer of C₄H₉S from BuSH, held by S–Mo bonds", "equation": "BuSH → C₄H₉S* + ½ H₂", "notation": "A star marks what is bound to the surface.", "method": {"slab": "The slab was cut from the bulk crystal, with 4 atomic layers. The lowest 2 are held at the bulk's places. Its pattern was then repeated in a wider cell. For this record DFT relaxed all but the 52 held atoms of the slab's 117 (Mo₁₀₄O₁₃), in a periodic cell of 13.70 by 14.32 Å at 112° (1.82 nm²) that is 27.5 Å high.", "dft": "Plane-wave PAW DFT, with a cutoff of 540 eV (around which the plane waves fade out), a 2×2 mesh of k-points shifted from Γ by 0.5 and 0.5 of a step, Gaussian smearing of 0.2 eV and a dipole correction. Each gas is one molecule in a box, at the same cutoff. Structures were converged on r²SCAN+rVV10's own forces, nearly always to 0.04 eV/Å, and to 0.1 unless a doubt says otherwise, by our optimiser, in which a learned potential only chooses the next point. Each energy is then a single point with a search for lower electronic states, magnetic ones included. The values in optB88-vdW, rev-vdW-DF2 and RPBE are such single points on r²SCAN+rVV10's structures, and not those methods' own minima or saddles. RPBE has no dispersion term, so can put a state that dispersion binds, as it does a large adsorbed molecule, far too high.", "form": "Its form is the product of a first reaction on the clean face: scission of its S–H bond on the face's metal atoms. Our rule on r²SCAN+rVV10's rates picked it as the likeliest to last, of the forms that were calculated. The hydrogen that it leaves on the face is taken to go as H₂, with no barrier calculated. The fragment may well go on to lose more, which this layer leaves out.", "search": "Molecules were added one at a time, from 981 starts in all, which the potential PET-MAD (PET-MAD-S 1.6, learned from r²SCAN without spin), with D3(BJ) added, relaxed and ranked. The molecules could change their sites, and evenly spaced starts were tried too. The best were also annealed from 450 K with a second learned potential. At each listed coverage DFT took a few steps from the best few of each search, and relaxed the lowest. A lower packing may exist.", "lower_forms": "In r²SCAN+rVV10, the search for a precursor's reactions on this layer found the layer with a hole 0.42 eV lower. DFT relaxed each such form, in which molecules or protons have moved. The energies below are the lowest forms', but the structures, their other properties and the run times are the first search's. RPBE wasn't run on all those forms, so some energies lack it."}, "known_errors": ["This method's transition states missed our check against measurements: r²SCAN+rVV10 put 18 of 19, mostly of small molecules on silicon and metals, lower against the gas than experiments do, and was off by 0.38 eV on average (76% of their mean size, or 3.7 decades in a rate at 250 °C), and rev-vdW-DF2 by 0.30 eV (59%). A second check judged r²SCAN+rVV10's mean errors by pass marks that we fixed beforehand. Its measurements are mostly of small molecules, and its desorptions mostly of weakly bound ones, near 200 K. The 55 free-energy barriers to desorption from metals were 22% off, mostly too high, which passes, but is no better than guessing one value for all (rev-vdW-DF2 was 30% off, mostly too low, and misses). Without Au and Ag r²SCAN+rVV10's error is 32%, which would miss. The 31 on bare oxides and graphite were 18% off, which passes (rev-vdW-DF2 was 29% off, and misses). The 20 prefactors of desorption were 1.5 decades off, mostly too high, which only just passes, but is no better than guessing one value for all. The 16 free-energy barriers to a first reaction on metals were 26% off, mostly too low, which misses (rev-vdW-DF2 was 26% off, mostly too low, and misses). The 14 free-energy barriers to a layer's decomposition on metals were 51% off, mostly too high, which misses, and is no better than guessing one value for all (rev-vdW-DF2 was 50% off, and misses). The worst was four times too high, in a perfect layer that left its fragments no free site, and 3 more layers gave no value. The 10 chances that a precursor reacts at a collision were 4.2 decades off, too high in 8, which misses, and is no better than guessing one value for all (rev-vdW-DF2 was 4.0 decades off, too high in 8, and misses). About half of those references are our estimates from the dose that saturates a face, whereas the calculation is for its best site. The 12 chances that H₂ or CH₄ reacts at a collision with a metal were 1.6 decades off, too high in 12, which passes (rev-vdW-DF2 was 1.0 decades off, too high in 10, and passes). The 43 full layers' densities were 27% off, which misses. On metals the outcome was right for 42 of 43 molecules that react on heating, and 18 of 27 that leave whole, which misses. Another 5 of its slowest cases hadn't ended. No rate was checked for a precursor of Mo, Ru or Hf, on a native oxide, or for any precursor on a layer.", "Of 30 random early layers that were searched again, twice as hard and from another seed, 28 (nine on conductors) were compared in r²SCAN+rVV10, as the other two had since been given another form. The full layer's count changed in 10 (36%), by one molecule in seven and by two in three, so its density is rough. At the same coverage the mean energy of adding moved by 0.05 eV on average (4% of its mean size), either way. The first molecule's moved by over 0.1 eV in five, and by 0.69 eV (32%) at most.", "The pattern of O is borrowed from W(110).", "Every molecule takes one form, that of the first on the clean face, and counts only if it lies about as close to the face as that. Later reactions, such as further bonds to the face or cross-links, are left out, as are the barriers to adding each molecule. The cell holds a whole number of molecules, so the density comes in steps of 0.55 per nm². A real layer has disorder and gaps that so small a cell can't show.", "Energies are electronic ones, extrapolated to no smearing, with no zero-point, thermal or entropy terms and no spin–orbit coupling. They hold for this slab and coverage, and the slab's size wasn't varied for this case.", "These are calculated steps on ideal slabs, and no forecast of whether or where a film grows, even where the methods agree. A rule that we built on such steps called 22 of 50 published cases of selective deposition rightly (44%), where always saying “no selectivity” gets 25."], "coverages": {"about": "An energy of adding is the equation's, for each molecule that was added since the row before, and is negative where that is favourable. Heights are those of each molecule's top atom above the clean face's four highest heavy atoms. The hidden share and the widest opening (a circle's diameter) are of the molecules' van der Waals spheres, seen from straight above. The spacing is the mean distance to the nearest molecule's foot. Charges are Bader's, for each molecule's largest fragment. All but the energies are r²SCAN+rVV10's.", "in_order": [{"molecules": 0, "per_nm2": 0.0, "dipole_e_Å": -0.43, "work_function_eV": 5.19}, {"molecules": 1, "per_nm2": 0.6, "energy_of_adding_eV": {"r²SCAN+rVV10": -2.23, "rev-vdW-DF2": -2.04, "optB88-vdW": -2.07, "RPBE": -0.76}, "bonds_to_the_face": {"S–Mo": {"for_each_molecule": 3.0, "mean_Å": 2.46}}, "heights_Å": [3.7], "spacing_Å": 13.7, "hidden_share": 0.17, "widest_opening_Å": 11.2, "charge_e": -0.36, "dipole_e_Å": 0.09, "work_function_eV": 4.67}, {"molecules": 2, "per_nm2": 1.1, "bonds_to_the_face": {"S–Mo": {"for_each_molecule": 3.0, "mean_Å": 2.47}}, "heights_Å": [3.7, 3.7], "spacing_Å": 6.3, "hidden_share": 0.34, "widest_opening_Å": 7.9, "charge_e": -0.37, "dipole_e_Å": 0.47, "work_function_eV": 4.29}, {"molecules": 3, "per_nm2": 1.7, "bonds_to_the_face": {"S–Mo": {"for_each_molecule": 3.0, "mean_Å": 2.47}}, "heights_Å": [3.7, 3.7, 3.7], "spacing_Å": 6.5, "hidden_share": 0.52, "widest_opening_Å": 6.5, "charge_e": -0.38, "dipole_e_Å": 0.77, "work_function_eV": 3.99}, {"molecules": 4, "per_nm2": 2.2, "bonds_to_the_face": {"S–Mo": {"for_each_molecule": 3.0, "mean_Å": 2.48}}, "heights_Å": [3.7, 3.7, 3.8, 3.8], "spacing_Å": 5.9, "hidden_share": 0.69, "widest_opening_Å": 3.5, "charge_e": -0.39, "dipole_e_Å": 0.99, "work_function_eV": 3.78}, {"molecules": 5, "per_nm2": 2.8, "bonds_to_the_face": {"S–Mo": {"for_each_molecule": 3.0, "mean_Å": 2.49}}, "heights_Å": [3.9, 4.1, 4.2, 4.6, 4.7], "spacing_Å": 5.3, "hidden_share": 0.78, "widest_opening_Å": 3.9, "charge_e": -0.4, "dipole_e_Å": 1.06, "work_function_eV": 3.7}, {"molecules": 6, "per_nm2": 3.3, "bonds_to_the_face": {"S–Mo": {"for_each_molecule": 3.0, "mean_Å": 2.5}}, "heights_Å": [3.9, 4.2, 4.5, 4.7, 4.7, 4.8], "spacing_Å": 5.3, "hidden_share": 0.91, "widest_opening_Å": 0.9, "charge_e": -0.4, "dipole_e_Å": 1.19, "work_function_eV": 3.57}, {"molecules": 7, "per_nm2": 3.9, "bonds_to_the_face": {"S–Mo": {"for_each_molecule": 2.9, "mean_Å": 2.5}}, "heights_Å": [4.4, 4.5, 4.6, 4.8, 5.0, 6.2, 6.7], "spacing_Å": 4.7, "hidden_share": 0.93, "widest_opening_Å": 1.2, "charge_e": -0.4, "dipole_e_Å": 1.28, "work_function_eV": 3.47}, {"molecules": 8, "per_nm2": 4.4, "bonds_to_the_face": {"S–Mo": {"for_each_molecule": 2.9, "mean_Å": 2.54}}, "heights_Å": [5.8, 6.0, 6.3, 6.5, 6.9, 6.9, 6.9, 6.9], "spacing_Å": 3.8, "hidden_share": 0.89, "widest_opening_Å": 2.0, "charge_e": -0.39, "dipole_e_Å": 1.35, "work_function_eV": 3.41}, {"molecules": 9, "per_nm2": 5.0, "is": "the full layer", "bonds_to_the_face": {"S–Mo": {"for_each_molecule": 2.7, "mean_Å": 2.5}}, "heights_Å": [5.4, 6.2, 6.3, 6.6, 6.6, 6.8, 6.9, 6.9, 7.0], "spacing_Å": 3.4, "hidden_share": 0.96, "widest_opening_Å": 1.0, "charge_e": -0.38, "dipole_e_Å": 1.47, "work_function_eV": 3.28}, {"molecules": 10, "per_nm2": 5.5, "is": "one more than the full layer", "bonds_to_the_face": {"S–Mo": {"for_each_molecule": 2.9, "mean_Å": 2.55}}, "heights_Å": [6.3, 6.4, 6.6, 6.8, 6.8, 6.9, 6.9, 6.9, 6.9, 7.0], "spacing_Å": 3.1, "hidden_share": 0.96, "widest_opening_Å": 1.0, "charge_e": -0.37, "dipole_e_Å": 1.47, "work_function_eV": 3.28}]}, "full_layer": {"criterion": "By our own criterion the layer is full once further molecules would each gain over 1.3 eV less than the first, on average. That is, roughly and within bounds of our own, how much more weakly a molecule could bind and still be taken up and stay at 200 °C.", "molecules": 9, "per_nm2": 5.0, "count_by_each_method_among_the_listed_coverages": {"r²SCAN+rVV10": 9, "rev-vdW-DF2": 9, "optB88-vdW": 9, "RPBE": 8}}, "values": [{"quantity": "the energy of adding the first molecule", "eV": {"r²SCAN+rVV10": -2.23, "rev-vdW-DF2": -2.04, "optB88-vdW": -2.07, "RPBE": -0.76}, "agreement": "The slab's 3 methods with dispersion agree on the sign, and span 0.19 eV, or 9% of r²SCAN+rVV10's value. RPBE, without dispersion, has the same sign as r²SCAN+rVV10."}, {"quantity": "the mean energy of adding a molecule, up to the full layer", "eV": {"r²SCAN+rVV10": -1.79, "rev-vdW-DF2": -1.67, "optB88-vdW": -1.75, "RPBE": -0.28}, "agreement": "The slab's 3 methods with dispersion agree on the sign, and span 0.12 eV, or 7% of r²SCAN+rVV10's value. RPBE, without dispersion, has the same sign as r²SCAN+rVV10."}], "notes": ["On a 3×3 mesh of k-points, r²SCAN+rVV10 moves the first molecule's energy by -0.03 eV (1%).", "On a 3×3 mesh of k-points, r²SCAN+rVV10 moves the full layer's mean energy by -0.02 eV (1%)."], "structure": {"about": "The full layer as r²SCAN+rVV10 relaxed it, in Å, without the hydrogens on carbon. The vacuum lies along +z.", "cell_in_the_plane": [[13.7, 0.0], [-5.41, 13.26]], "molecules": ["C -1.31 9.89 19.00; C -2.00 8.69 18.36; C -1.91 8.71 16.83; C -2.60 7.50 16.24; S -2.43 7.49 14.42", "C 2.80 1.35 19.69; C 2.17 1.26 18.31; C 3.10 0.64 17.28; C 2.46 0.49 15.91; S 3.68 -0.28 14.78", "C 0.42 5.56 19.93; C 0.00 4.93 18.61; C 0.45 5.75 17.40; C 0.08 5.09 16.09; S 0.52 6.24 14.72", "C 3.82 9.40 19.93; C 3.67 8.78 18.55; C 3.91 9.79 17.43; C 3.65 9.16 16.07; S 4.10 10.34 14.72", "C 7.03 1.00 18.96; C 6.61 -0.35 18.39; C 6.81 -0.40 16.88; C 6.29 -1.69 16.27; S 6.57 -1.66 14.46", "C 4.72 4.71 19.80; C 3.89 4.79 18.52; C 4.74 4.57 17.27; C 3.95 4.65 15.98; S 5.13 4.52 14.55", "C 8.43 11.02 19.52; C 7.51 10.53 18.41; C 8.27 10.11 17.17; C 7.36 9.68 16.02; S 8.41 8.86 14.76", "C 11.81 1.99 19.67; C 11.76 1.00 18.51; C 12.32 1.57 17.22; C 12.26 0.55 16.09; S 12.94 1.32 14.55", "C 8.07 6.03 17.82; C 8.30 4.56 18.19; C 9.25 3.84 17.23; C 8.59 3.49 15.90; S 9.84 2.74 14.77"], "atoms_of_the_face_that_they_are_bonded_to": "Mo -1.23 6.17 12.85; Mo 1.27 5.16 12.67; Mo 0.16 0.04 12.65; Mo 3.71 4.09 12.64; Mo -2.83 12.25 12.73; Mo 6.27 3.06 12.64; Mo 9.78 7.11 12.63; Mo -0.32 11.19 12.66; Mo 8.72 2.07 12.72; Mo 2.38 10.30 12.87; Mo 11.33 1.08 12.69; Mo 4.87 9.21 12.67; Mo 7.27 8.19 12.73; Mo 10.43 4.08 12.76; Mo -0.71 3.15 12.68; Mo 8.98 10.19 12.75; Mo 4.31 1.02 12.75; Mo -2.18 9.15 12.72; Mo 6.86 -0.02 12.72; Mo 0.41 8.26 12.61; Mo 4.00 12.32 12.60; Mo 5.39 6.12 12.68"}, "run_times": ["search for a layer's packing with the learned potential PET-MAD and D3(BJ), 11 runs (131 to 271 atoms): 277 to 2,091 s each on 32 vCPUs (AMD EPYC, Intel Xeon).", "r²SCAN+rVV10 relaxation, with the learned potential PET-MAD choosing the steps, 3 runs (117 to 229 atoms): 237 to 1,663 s each on 16 vCPUs (Intel Xeon).", "r²SCAN+rVV10 single point, with a search for lower electronic states, 12 runs (117 to 243 atoms): 875 to 4,745 s each on 16 vCPUs (AMD EPYC, Intel Xeon).", "anneals by molecular dynamics, and relaxations with a learned potential, and not DFT, 10 runs (131 to 257 atoms): 83 to 237 s each on one shared H100.", "r²SCAN+rVV10 start of a relaxation, with the learned potential PET-MAD choosing the steps, 50 runs (131 to 257 atoms): 226 to 2,272 s each on 16 vCPUs (AMD EPYC, Intel Xeon).", "a run of the DFT code that needed more memory, 5 runs (117 to 257 atoms): 554 to 1,324 s each on 16 vCPUs (AMD EPYC, Intel Xeon).", "r²SCAN+rVV10 single point, with a search for lower electronic states, 4 runs (117 to 257 atoms): 1,024 to 2,386 s each on 32 vCPUs (AMD EPYC, Intel Xeon).", "r²SCAN+rVV10 relaxation of a molecule in the DFT code, with the learned potential PET-MAD choosing the steps, 2 runs (2 to 15 atoms): 11 to 24 s each on 8 vCPUs (AMD EPYC).", "r²SCAN+rVV10 single point of a molecule in the DFT code, with a search for lower electronic states, 2 runs (2 to 15 atoms): 20 to 27 s each on 8 vCPUs (AMD EPYC).", "search for a layer's weakest molecule with the learned potential PET-MAD and D3(BJ) (243 atoms): 278 s on 16 vCPUs (AMD EPYC).", "rev-vdW-DF2 single point, with a search for lower electronic states (117 atoms): 390 s on 32 vCPUs (Intel Xeon).", "optB88-vdW single point, with a search for lower electronic states, 10 runs (117 to 257 atoms): 487 to 2,576 s each on 16 vCPUs (AMD EPYC, Intel Xeon).", "RPBE single point, with a search for lower electronic states, 11 runs (117 to 257 atoms): 534 to 1,866 s each on 16 vCPUs (AMD EPYC, Intel Xeon).", "rev-vdW-DF2 single point, with a search for lower electronic states, 11 runs (131 to 257 atoms): 763 to 2,622 s each on 16 vCPUs (AMD EPYC, Intel Xeon).", "optB88-vdW single point, with a search for lower electronic states, 2 runs (131 to 201 atoms): 338 to 413 s each on 32 vCPUs (AMD EPYC, Intel Xeon).", "RPBE single point, with a search for lower electronic states (131 atoms): 232 s on 32 vCPUs (AMD EPYC).", "rev-vdW-DF2 single point of a molecule in the DFT code, with a search for lower electronic states, 2 runs (2 to 15 atoms): 18 to 24 s each on 8 vCPUs (AMD EPYC).", "optB88-vdW single point of a molecule in the DFT code, with a search for lower electronic states, 2 runs (2 to 15 atoms): 16 to 21 s each on 8 vCPUs (AMD EPYC).", "RPBE single point of a molecule in the DFT code, with a search for lower electronic states, 2 runs (2 to 15 atoms): 9 to 12 s each on 8 vCPUs (AMD EPYC)."]}